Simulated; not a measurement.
{"formula": "Ba2SrZr2O7", "space_group": "I4/mmm", "property": "refractive index and optical absorption", "method": {"name": "r²SCAN by independent particles, moved to HSE06's gap, without excitons, local fields, phonons or spin–orbit coupling", "program": "dft", "known_error": "In our tests on 54 crystals with direct gaps over 1.2 eV, it missed the refractive index measured below the gap by 3% on average, while Abbe numbers were about a quarter too high, and absorption near the edge was often only half the measured."}, "notes": ["The remaining notes are on the crystal's structure and ground state.", "The gap in r²SCAN is typically 20 to 30% too narrow, by our tests."], "structure": {"cell": {"a": 4.175, "c": 21.731}, "sites": [["Ba", "4e", 0, 0, 0.1855], ["Sr", "2a", 0, 0, 0], ["Zr", "4e", 0, 0, 0.4044], ["O", "2b", 0, 0, 0.5], ["O", "4e", 0, 0, 0.3072], ["O", "8g", 0, 0.5, 0.0933]], "relaxed_in": "r²SCAN", "starting_structure": "a calculated one from the Alexandria database"}, "values": {"refractive_index_at_long_wavelengths": 1.98, "electronic_permittivity": 3.91, "refractive_index_at_589_nm": 2.01, "refractive_index_at_589_nm_by_polarisation": {"across c": 2.0, "along c": 2.04}, "birefringence_at_long_wavelengths": 0.029, "birefringence_at_589_nm": 0.032, "abbe_number": 37, "onset_of_direct_absorption_at_1_per_μm_eV": 5.25, "onset_above_band_gap_eV": 0.47, "onset_of_direct_absorption_at_10_per_μm_eV": 5.73, "direct_absorption_at_589_nm_per_μm": 0, "efficiency_of_an_ideal_solar_cell_0.5_μm_thick_by_direct_absorption_percent": 0.0}, "ground_state": {"method": "r²SCAN", "program": "dft", "energy_above_hull_meV_per_atom": 42, "magnetic_order": "none"}, "notes_on_the_results": {"notes": ["Every transition is moved up by 1.03 eV, which makes the least direct gap 4.98 eV, as in HSE06. The band gap in HSE06 is 4.77 eV, and without phonons nothing is absorbed between the two.", "The transition across r²SCAN's least direct gap, at Γ, is forbidden or nearly so: its Kane energy 2|p|²/m is under 0.01 eV. The first transition at that point whose mean Kane energy is 1 eV or more lies 0.56 eV higher.", "Some polarisation reaches 1 per μm at 5.22 eV, and at 5.44 eV all of them do, a spread of 0.22 eV. By axis, it is first reached at 5.22 eV across c and 5.44 eV along c.", "Up to 12 eV, the mean ε₂, smoothed, has peaks of 5.3 at 7.5 eV, 4.8 at 10.2 eV and 4.9 at 11.1 eV.", "The onsets share the error of HSE06's gap. In our tests on crystals other than halides to which it gave 4 to 6 eV, HSE06 missed 14 measured band gaps by 0.4 eV on average, nearly always too narrow, and 28 edges of absorption by as much, either way."]}, "run_times": {"this_property": ["HSE06 single point with band energies (12 atoms, 25 k-points, bands at 6 k-points): 11 s on 16 vCPUs (AMD EPYC).", "r²SCAN single point with independent-particle optics, 2 runs (12 atoms, 100 k-points): 12 s (1 k-point for the optics, 48 empty bands) and 3.9 min (65 empty bands) on 4 vCPUs (AMD EPYC).", "Together these used 19 vCPU-minutes."]}}